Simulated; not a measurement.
{"formula": "Zr2V3Ni", "space_group": "R-3m", "property": "a calculation that gave no result", "of": {"calculation": "magnetocrystalline anisotropy", "settings": {"functional": "r2SCAN", "self-consistent": false}}, "method": {"name": "magnetocrystalline anisotropy, for the crystal as relaxed in r²SCAN", "program": "dft"}, "caution": "The crystal's structure or ground state is in some doubt; see the notes after the results.", "structure": {"cell": {"a": 5.064, "c": 12.911}, "sites": [["Zr", "6c", 0, 0, 0.3733], ["V", "9d", 0.5, 0, 0.5], ["Ni", "3a", 0, 0, 0]], "relaxed_in": "r²SCAN", "starting_structure": "a calculated one from the Alexandria database"}, "ground_state": {"method": "r²SCAN", "program": "dft", "energy_above_hull_meV_per_atom": 35, "magnetic_order": "antiferromagnetic", "kind_of_order_is_decided_in_this_method": false}, "notes_on_the_results": {"notes": ["The anisotropy is not settled, since the spins' response to spin–orbit coupling comes out unstable. An unstable response may be the method's fault, or the calculated collinear order may be no minimum.", "The remaining notes are on the crystal's structure and ground state.", "The magnetic order is undecided, since the lowest states are too close to rank with confidence. DFT often gives a metal weak moments that the real one lacks, so this one's may not be real.", "In its magnetic order, a distortion strains the crystal by up to 0.2% and shifts atoms by up to 0.01 Å, which is averaged out in the structure that is given."]}, "run_times": {"this_calculation": ["r²SCAN single point with force-theorem magnetic anisotropy, stopped by an error, 3 runs (12 atoms, 240 k-points, spin-polarised): 2.6 to 3.7 min each on 16 vCPUs (AMD EPYC), summing to 9.4 min."]}}